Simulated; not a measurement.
{"formula": "CaFeB14", "space_group": "Imma", "property": "orbital make-up of the electronic states", "method": {"name": "r²SCAN, with Löwdin's projections of the states", "program": "our DFT code", "known_error": "In our tests on 61 crystals, our DFT code and VASP agreed within 0.05 eV on a centre and 1 point on a share nine times in ten, but another choice of orbitals often changes a share by 10 to 60% of itself, and typically moves a centre by 0.1 eV, or by 0.3 for an early metal's d and 0.7 for a metal's p."}, "notes": ["Our DFT code projects the states on free atoms' orbitals, made orthogonal by Löwdin's method, and our own script averages over energy, so counts and shares are approximate.", "A shell's centre is the mean energy of the middle 80% of its filled states, over all its element's atoms, and its marks are the means around their 10% and 90% points. Its count includes its share of the bonds, so a formally empty shell has one too.", "Energies are from the valence-band top, and states are counted down to −12 eV, or −17 for B 2p. A shell may have gaps between its marks, so its centre is a mean and needn't be a level. Weight in a distant band can pull a mark far out, and the centre too.", "The shares of the highest filled and the lowest empty state are means over any states that are degenerate with them. Those within 0.3 eV can differ, since a flatter band nearby can outweigh that state.", "The rest of the states lies in shells that aren't named, such as most elements' outer s, or in no orbital, as between the atoms. Most metals' empty p shells aren't projected on, so their neighbours' counts and shares take in part of that weight.", "The empty d shell of Ca is projected on for the shares, and not for the counts.", "The d shell of Ca is wide enough to take in part of the neighbours' states, so its weight in the filled states can be too high.", "The remaining notes are on the crystal's structure and ground state.", "r²SCAN puts the magnetic metals Cr, Fe and Co too low in energy beside many of their compounds, so one that has been made can seem unstable, most of all where that element is among its competing phases.", "In an intermetallic compound, boride, carbide or silicide of a transition metal, the gap in r²SCAN can be too wide as well as too narrow.", "r²SCAN can choose the wrong magnetic order, or give one to a crystal that really has none."], "structure": {"cell": {"a": 5.861, "b": 10.522, "c": 8.281}, "sites": [["Ca", "4e", 0, 0.25, 0.64], ["Fe", "4c", 0.25, 0.25, 0.25], ["B", "8h", 0, 0.0876, 0.1671], ["B", "8h", 0, 0.1402, 0.3716], ["B", "8h", 0, 0.1659, 0.9664], ["B", "16j", 0.1597, 0.0584, 0.8384], ["B", "16j", 0.2481, 0.0792, 0.0453]], "relaxed_in": "r²SCAN", "starting_structure": "a calculated one from the Alexandria database"}, "values": {"filled_shells": {"Fe 3d": {"electrons_per_atom": 6.6, "centre_eV": -2.8, "lower_mark_eV": -6.0, "upper_mark_eV": -0.3}, "B 2p": {"electrons_per_atom": 2.5, "centre_eV": -5.68, "lower_mark_eV": -11.7, "upper_mark_eV": -2.0}}, "shares_within_0.3_eV_of_the_valence_band_top_percent": {"Fe 3d": 75, "B 2p": 18, "Ca 3d": 2, "the rest": 5}, "shares_within_0.3_eV_of_the_conduction_band_bottom_percent": {"B 2p": 47, "Fe 3d": 34, "Ca 3d": 12, "the rest": 8}, "shares_of_the_highest_filled_state_percent": {"Fe 3d": 76, "B 2p": 18, "Ca 3d": 1, "the rest": 6}, "shares_of_the_lowest_empty_state_percent": {"B 2p": 48, "Fe 3d": 35, "Ca 3d": 9, "the rest": 7}}, "ground_state": {"method": "r²SCAN", "program": "our DFT code", "energy_above_hull_meV_per_atom": 53, "magnetic_order": "antiferromagnetic"}, "run_times": {"this_property": ["Our DFT code, r²SCAN single point with density of states, 2 runs (64 atoms, 60 k-points, 420-point k-mesh for the density of states, spin-polarised): 6.8 to 8.5 min each on 16 vCPUs (Intel Xeon).", "Of these, the runs added for the analysis of the shells (methods run: r²SCAN) used 1.8 vCPU-hours.", "Of these, the runs added for the analysis of the band edges (methods run: r²SCAN) used 2.3 vCPU-hours.", "A calculation may also rest on runs that weren't added for it."]}}